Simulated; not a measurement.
{"formula": "Er5NiPb3", "space_group": "P6_3/mcm", "property": "orbital make-up of the electronic states", "method": {"name": "r²SCAN, with Löwdin's projections of the states", "program": "our DFT code", "known_error": "In our tests on 61 crystals, our DFT code and VASP agreed within 0.05 eV on a centre and 1 point on a share nine times in ten, but another choice of orbitals often changes a share by 10 to 60% of itself, and typically moves a centre by 0.1 eV, or by 0.3 for an early metal's d and 0.7 for a metal's p."}, "notes": ["Our DFT code projects the states on free atoms' orbitals, made orthogonal by Löwdin's method, and our own script averages over energy, so counts and shares are approximate.", "A shell's centre is the mean energy of the middle 80% of its filled states, over all its element's atoms, and its marks are the means around their 10% and 90% points. Its count includes its share of the bonds, so a formally empty shell has one too.", "Energies are from the Fermi level, and states are counted down to −12 eV, or −17 for Er 5d, Pb 6s and Pb 6p. A shell may have gaps between its marks, so its centre is a mean and needn't be a level. Weight in a distant band can pull a mark far out, and the centre too.", "Densities of states are of both spins, and are converged to about 5%, except beside narrow peaks and in dips. Those at the Fermi level are averaged over about 0.1 eV, so beside a steep edge they take in its tail.", "The rest of the states lies in shells that aren't named, such as most elements' outer s, or in no orbital, as between the atoms. Most metals' empty p shells aren't projected on, so their neighbours' counts and shares take in part of that weight.", "The d shell of Er is wide enough to take in part of the neighbours' states, so its weight in the filled states and at the Fermi level can be too high.", "These states are calculated without spin–orbit coupling, which would split Pb 6p.", "The remaining notes are on the crystal's structure and ground state.", "Er is calculated as trivalent, with its 4f electrons held in the core, so their moment and levels are left out. Its PAW file is pslibrary's, regenerated with an added f projector that was set by agreement with VASP.", "The ground state's values with spin–orbit coupling are our DFT code's without it, plus the changes that VASP finds in r²SCAN, since our DFT code can't add it with our PAW files that hold 4f electrons in the core."], "values": {"filled_shells": {"Er 5d": {"electrons_per_atom": 2.0, "centre_eV": -2.08, "lower_mark_eV": -6.1, "upper_mark_eV": -0.4}, "Ni 3d": {"electrons_per_atom": 8.9, "centre_eV": -2.13, "lower_mark_eV": -2.7, "upper_mark_eV": -1.2}, "Pb 6s": {"electrons_per_atom": 1.5, "centre_eV": -9.04, "lower_mark_eV": -9.8, "upper_mark_eV": -6.9}, "Pb 6p": {"electrons_per_atom": 3.1, "centre_eV": -2.29, "lower_mark_eV": -4.1, "upper_mark_eV": -0.8}}, "states_at_the_fermi_level_per_eV_per_atom": 0.71, "mean_states_per_eV_per_atom_in_ranges_from_the_fermi_level": {"−1.5 to 0 eV": 0.56, "−0.3 to 0 eV": 0.38, "0 to 0.3 eV": 0.74, "0 to 1.5 eV": 0.76}, "shares_at_the_fermi_level_percent": {"Er 5d": 74, "Pb 6p": 10, "Ni 3d": 6, "Pb 6s": 1, "the rest": 9}, "states_at_the_fermi_level_per_eV_per_atom_of_its_element": {"Er 5d": 0.95, "Ni 3d": 0.39, "Pb 6s": 0.018, "Pb 6p": 0.21}}, "structure": {"cell": {"a": 9.007, "c": 6.637}, "sites": [["Er", "4d", "1/3", "2/3", 0], ["Er", "6g", 0.236, 0, 0.25], ["Ni", "2b", 0, 0, 0], ["Pb", "6g", 0.5997, 0, 0.25]], "relaxed_in": "r²SCAN", "starting_structure": "a calculated one from the Materials Project"}, "ground_state": {"method": "r²SCAN", "program": "our DFT code", "energy_above_hull_meV_per_atom": 11, "magnetic_order_without_4f_moments": "none"}, "notes_on_the_results": {"notes": ["Within 1.5 eV of the Fermi level the density of states, per eV and atom and averaged over about 0.1 eV, is highest (0.98) at +0.75 eV. It stays above half of that from −0.08 to +1.38 eV. Within 1.5 eV of the Fermi level it is lowest (0.27) at −0.25 eV."]}, "run_times": {"this_property": ["Our DFT code, r²SCAN single point with density of states (18 atoms, 150 k-points, 810-point k-mesh for the density of states): 52 s on 16 vCPUs (AMD EPYC)."]}}